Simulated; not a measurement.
{"material": "amorphous In₇₂Ge₂₈ oxide", "family": "amorphous oxide semiconductors", "design": {"base": "In", "second": "Ge", "second_percent": 28, "third": null, "third_percent": 0, "fourth": null, "fourth_percent": 0}, "nominal_atomic_percent": {"Ge": 10.61, "In": 27.27, "O": 62.12}, "method": "One cell of this glass, which learned potentials quenched from the melt and DFT then relaxed. One cell's values scatter about the glass's. Springs kept the hot anions from pairing. So fast a quench leaves more disorder than a real glass has, and the composition may really crystallise or unmix. VASP then calculated the cells in r²SCAN+rVV10 at one k-point, without spin. A cell counts as relaxed if no force is over 0.15 eV/Å. A learned potential proposes how the ions follow a strain or a field, and directions in which it slides are pinned. That can leave one cell's modulus a fifth too high. The moduli are Voigt's averages, an upper bound. Neighbours are counted within 1.32 times the cation's usual distance to its three nearest anions, and their means are over the cations. The mean bond length averages each kind of bond's median. The formation energy is from the elements' crystals and molecules, whose runs had their own cutoff and k-meshes, with no correction. The electrons' responses are plain r²SCAN's. The spectrum is of independent electrons on a finer mesh, with the empty bands raised by HSE06's shift. Tauc's line is fitted where α is 30,000 to 200,000 per cm, and no gap is given where it ends well below the cells' lowest transitions. The index is at 633 nm, from ε∞ in a finite field, with that spectrum's dispersion.", "check_against_measurements": {"summary": "Against measurements on dense films and bulk glasses of oxides and oxynitrides, this method's mean error, and its root-mean-square error in a change, were: density 1% low and 5% (45 cases); Young's modulus 18% low and 21% (29 cases); index 1% high and 3% (34 cases); dielectric constant κ 3% low and 37% (76 cases); Tauc gap 13% low and 23% (31 cases, and 1 with no value). Over amorphous materials of all sorts, they were 1% high and 2% for 50 bond lengths, and 1% high and 13% for 53 coordination numbers. No formation energy or thermal conductivity was compared.", "properties": {"density": {"bar": "met", "least_change_taken_as_resolved": "12%"}, "Young's modulus": {"bar": "missed, with an error in a change of 21% (23% among films), against a bar of 11% and 64% for predicting no change", "least_change_taken_as_resolved": "26%"}, "refractive index": {"bar": "missed, with an error in a change of 4.1% among films, against a bar of 3.5% and 19% for predicting no change", "least_change_taken_as_resolved": "7%"}, "dielectric constant κ": {"bar": "missed, with an error in a change of 37% (45% among films), against a bar of 15% and 90% for predicting no change", "least_change_taken_as_resolved": "57%"}, "mean bond length": {"bar": "missed, with an error in a change of 2.7% among films, against a bar of 2% and 22% for predicting no change", "least_change_taken_as_resolved": "4%"}, "mean coordination number": {"bar": "missed, with an error in a change of 13% (15% among films), against a bar of 10% and 69% for predicting no change", "least_change_taken_as_resolved": "17%"}}}, "atoms_in_the_cell": {"Ge": 11, "In": 28, "O": 64}, "density_g_per_cm3": 6.361, "youngs_modulus_gpa": 96.799, "mean_coordination": 5.462, "mean_bond_length_angstrom": 2.078, "formation_energy_ev_per_atom": -1.785, "bulk_modulus_gpa": 91.455, "shear_modulus_gpa": 36.567, "failures": [], "structure_from_the_learned_potential": {"cubic_cell_side_angstrom": 10.983, "positions_angstrom": {"Ge": [[5.087, 5.01, 10.037], [9.596, 10.059, 6.593], [9.713, 8.377, 10.338], [1.811, 8.784, 10.634], [8.31, 1.967, 4.453], [3.071, 3.931, 1.302], [8.655, 3.053, 10.785], [6.023, 9.836, 0.956], [10.661, 4.389, 8.528], [9.599, 7.447, 3.323], [6.712, 2.024, 7.463]], "In": [[1.833, 6.639, 3.544], [0.348, 6.9, 6.744], [6.591, 7.743, 9.344], [7.471, 9.783, 3.523], [2.518, 2.588, 9.226], [0.642, 10.138, 3.909], [0.805, 2.661, 3.248], [2.13, 6.031, 9.521], [3.242, 1.337, 6.011], [7.657, 4.403, 2.338], [7.464, 7.261, 5.498], [5.529, 1.934, 10.983], [4.426, 10.571, 9.118], [9.777, 4.858, 5.123], [1.943, 9.535, 7.158], [2.403, 4.308, 6.102], [0.016, 1.716, 6.971], [5.727, 4.332, 5.03], [5.199, 6.943, 1.955], [8.385, 0.003, 9.628], [5.875, 10.027, 6.348], [3.919, 9.267, 4.053], [2.686, 0.587, 1.358], [7.738, 5.054, 7.892], [10.485, 5.694, 0.973], [5.031, 1.471, 3.318], [4.443, 7.077, 6.995], [9.628, 0.051, 1.63]], "O": [[3.259, 2.935, 7.374], [5.278, 8.95, 8.126], [4.394, 2.669, 4.846], [9.731, 5.904, 7.801], [8.035, 9.43, 6.002], [7.726, 5.164, 5.566], [6.082, 5.443, 3.151], [3.521, 1.084, 10.309], [9.102, 7.167, 0.417], [8.97, 3.918, 9.291], [4.078, 5.48, 5.677], [8.495, 0.642, 3.376], [3.574, 7.453, 3.075], [2.532, 7.283, 0.105], [1.712, 9.818, 1.027], [1.479, 2.53, 5.209], [0.379, 8.08, 9.759], [0.211, 5.263, 10.084], [4.181, 6.037, 8.9], [10.097, 3.6, 6.842], [5.445, 8.172, 5.372], [5.557, 9.022, 2.542], [9.734, 2.988, 4.096], [1.859, 2.486, 1.451], [9.137, 1.408, 0.045], [2.038, 4.729, 2.533], [0.929, 5.526, 5.104], [6.953, 2.88, 3.734], [0.178, 7.143, 2.38], [10.847, 8.911, 7.055], [0.454, 2.732, 8.864], [1.746, 0.601, 7.378], [2.355, 7.509, 7.317], [4.427, 2.839, 1.72], [7.703, 10.064, 1.4], [9.767, 7.13, 5.129], [6.307, 3.667, 7.127], [2.611, 9.576, 9.263], [5.946, 10.902, 4.441], [6.208, 10.749, 10.285], [5.084, 0.366, 1.448], [9.468, 3.883, 1.151], [0.354, 0.703, 2.61], [3.113, 0.211, 3.427], [10.473, 0.137, 5.459], [2.629, 4.176, 10.579], [9.299, 5.606, 3.024], [4.974, 3.341, 9.593], [7.077, 3.232, 0.602], [7.844, 1.546, 6.109], [7.369, 1.798, 9.057], [3.684, 10.232, 6.047], [9.832, 9.269, 3.161], [7.799, 7.736, 3.466], [5.394, 0.814, 7.45], [9.546, 0.243, 7.897], [9.977, 10.031, 10.835], [8.398, 8.794, 9.18], [6.73, 5.662, 9.832], [5.665, 8.239, 0.168], [4.557, 5.316, 0.74], [1.276, 5.124, 7.783], [1.768, 8.666, 4.7], [6.671, 6.815, 7.408]]}}, "structure_relaxed_by_dft": {"cubic_cell_side_angstrom": 10.956, "positions_angstrom": {"Ge": [[5.068, 4.981, 10.011], [9.569, 10.03, 6.572], [9.698, 8.323, 10.311], [1.815, 8.758, 10.634], [8.282, 1.953, 4.445], [3.059, 3.941, 1.268], [8.658, 3.037, 10.768], [6.004, 9.807, 0.95], [10.627, 4.384, 8.513], [9.587, 7.439, 3.301], [6.694, 2.03, 7.465]], "In": [[1.834, 6.635, 3.549], [0.34, 6.884, 6.722], [6.56, 7.71, 9.322], [7.449, 9.758, 3.51], [2.475, 2.554, 9.197], [0.674, 10.139, 3.903], [0.777, 2.693, 3.211], [2.124, 6.047, 9.469], [3.204, 1.33, 5.968], [7.653, 4.398, 2.338], [7.45, 7.244, 5.473], [5.527, 1.923, 0.004], [4.411, 10.559, 9.087], [9.751, 4.845, 5.105], [1.932, 9.511, 7.164], [2.396, 4.29, 6.081], [10.943, 1.715, 6.957], [5.704, 4.335, 5.014], [5.187, 6.928, 1.948], [8.369, 10.94, 9.623], [5.868, 10.009, 6.337], [3.916, 9.248, 4.053], [2.666, 0.604, 1.367], [7.72, 5.042, 7.874], [10.518, 5.662, 0.989], [5.031, 1.488, 3.311], [4.433, 7.069, 6.976], [9.628, 0.025, 1.625]], "O": [[3.243, 2.914, 7.355], [5.263, 8.929, 8.109], [4.365, 2.681, 4.832], [9.702, 5.913, 7.798], [8.005, 9.408, 5.97], [7.702, 5.148, 5.538], [6.071, 5.439, 3.144], [3.504, 1.083, 10.294], [9.094, 7.121, 0.438], [8.944, 3.928, 9.284], [4.053, 5.483, 5.651], [8.463, 0.639, 3.351], [3.569, 7.441, 3.065], [2.568, 7.262, 0.117], [1.709, 9.788, 1.064], [1.454, 2.525, 5.177], [0.402, 8.028, 9.734], [0.231, 5.245, 10.066], [4.183, 6.025, 8.871], [10.042, 3.599, 6.824], [5.434, 8.156, 5.35], [5.547, 9.005, 2.546], [9.698, 2.98, 4.079], [1.838, 2.502, 1.406], [9.141, 1.388, 0.048], [1.988, 4.743, 2.483], [0.921, 5.507, 5.081], [6.924, 2.873, 3.725], [0.199, 7.145, 2.367], [10.817, 8.89, 7.054], [0.42, 2.714, 8.848], [1.721, 0.604, 7.364], [2.344, 7.478, 7.331], [4.4, 2.827, 1.714], [7.695, 10.024, 1.374], [9.742, 7.124, 5.118], [6.284, 3.669, 7.102], [2.596, 9.568, 9.259], [5.923, 10.891, 4.433], [6.195, 10.721, 10.254], [5.062, 0.362, 1.456], [9.49, 3.852, 1.164], [0.371, 0.721, 2.592], [3.08, 0.217, 3.453], [10.442, 0.145, 5.44], [2.66, 4.18, 10.5], [9.296, 5.589, 3.021], [4.997, 3.311, 9.553], [7.078, 3.214, 0.623], [7.821, 1.535, 6.104], [7.372, 1.797, 9.051], [3.673, 10.205, 6.053], [9.832, 9.262, 3.161], [7.785, 7.715, 3.438], [5.383, 0.814, 7.442], [9.502, 0.238, 7.88], [9.984, 9.981, 10.801], [8.373, 8.753, 9.162], [6.717, 5.643, 9.83], [5.625, 8.215, 0.164], [4.54, 5.289, 0.751], [1.266, 5.098, 7.75], [1.761, 8.639, 4.715], [6.651, 6.796, 7.382]]}}, "run_times": ["melt and quench on the learned potential PET-MAD-S 1.6 (with VASP's single points, to correct its pressure), 6 runs (100 to 103 atoms): 3,178 to 7,047 s each on 16 vCPUs (AMD EPYC, Intel Xeon).", "r²SCAN+rVV10 relaxation in VASP, 6 runs (100 to 103 atoms): 682 to 3,353 s each on 16 vCPUs (AMD EPYC, Intel Xeon).", "r²SCAN response to a field in VASP, 4 runs (103 atoms): 1,285 to 5,790 s each on 16 vCPUs (AMD EPYC, Intel Xeon).", "r²SCAN+rVV10 force constants in VASP, 4 runs (103 atoms): 1,326 to 3,256 s each on 16 vCPUs (AMD EPYC, Intel Xeon).", "r²SCAN+rVV10 elastic constants in VASP, 6 runs (100 to 103 atoms): 2,446 to 5,554 s each on 16 vCPUs (AMD EPYC, Intel Xeon).", "HSE06 levels in VASP, 4 runs (103 atoms): 275 to 516 s each on 16 vCPUs (AMD EPYC).", "r²SCAN optical spectrum in VASP, 4 runs (103 atoms): 1,556 to 3,181 s each on 16 vCPUs (AMD EPYC, Intel Xeon)."]}